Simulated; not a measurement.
{"formula": "RbIO4", "space_group": "I4_1/a", "property": "point defect", "of": {"defect": "F on O's site"}, "method": {"name": "HSE06 supercell at one k-point, with the atoms held where r²SCAN left them after a search in PBEsol, and corrected for its size", "program": "VASP 6.6.1, with our DFT code for the band gap and the permittivities, and pydefect 0.10.1 for the correction"}, "notes": ["Charges from +1 to −1 were calculated, in a supercell of 60 atoms whose images lie 11.4 Å apart. There, at one mean-value k-point, away from Γ, VASP relaxed eleven defect structures with PBEsol, and then, with r²SCAN, the best at each charge that the defect held. A relaxation stops, often at its first step in the second functional, once it is predicted to gain under 4 meV more in the first or 8 meV in the second, and that gain is counted. One that runs out of steps may have up to 50 meV left. The size correction (after Kumagai and Oba) uses a static permittivity of 4.9 to 5.6 by axis.", "VASP then ran HSE06 on three of the defect's structures and on the perfect cell, with the atoms held. Those are the states that were stable in r²SCAN or might become so, and the hybrid hasn't tested any other charge. The valence-band top is the perfect cell's highest level, moved by r²SCAN's step from its k-point to the true top, and the gap of 4.6 eV is HSE06's by our DFT code. These values leave out spin–orbit coupling, which hardly changes the ground state's gap.", "Only the nearest neighbours are listed, so longer bonds may be left out.", "The remaining notes are on the crystal's structure and ground state.", "The gap in r²SCAN is typically 20 to 30% too narrow, by our tests."], "caution": "Some of these results are doubtful; see the notes after them.", "values": {"host_band_gap_eV": 4.57, "stable_charges": [1, -1], "further_charges_may_be_stable": true, "transition_levels": [{"charges": "+1/-1", "above_valence_band_eV": 2.6, "below_conduction_band_eV": 1.96}]}, "structure": {"origin_choice": 2, "cell": {"a": 5.954, "c": 12.894}, "sites": [["Rb", "4a", 0, 0.25, 0.125], ["I", "4b", 0, 0.25, 0.625], ["O", "16f", 0.1263, 0.0386, 0.7027]], "relaxed_in": "r²SCAN", "starting_structure": "a measured one from the Crystallography Open Database"}, "ground_state": {"method": "r²SCAN", "program": "our DFT code", "energy_above_hull_meV_per_atom": 93, "magnetic_order": "none"}, "notes_on_the_results": {"notes": ["As the Fermi level rises through the gap, the defect's charge goes from +1 to −1. (+1/−1) lies 2.60 eV above the valence-band top and 1.96 eV below the conduction-band bottom. It takes more than one electron at once, but there the charge 0 lies 0.08 eV higher, so near that a negative U isn't shown.", "Counting from the valence-band top, the study from r²SCAN's energies, in the same gap, has (+1/0) at 2.53 eV; (0/−1) at 2.61 eV.", "At a charge of +1, it has 1 I at 1.89 Å, where O had 1 I at 1.78 Å, and lies 0.5 Å off the site. At a charge of −1, it has 1 I at 2.02 Å and 1 Rb at 2.79 Å, where O had 1 I at 1.78 Å and 1 Rb at 2.91 Å, and one O atom has moved 1.2 Å towards the defect's site.", "At a charge of −1, HSE06 leaves a force of 1.0 eV/Å, net of any in the perfect cell, on an atom, so that state might gain up to some tenths of an eV by relaxing.", "HSE06 often makes so wide a gap too narrow, by a few tenths of an eV or, in the widest, by over 2 eV, so levels may lie further from one edge or both than is given, and one just inside the true gap may be missed."], "on_the_method": {"known_error": "Twenty donors' levels were 0.13 eV from measured ones on average, but the eight deeper than 0.1 eV were 0.3 off and the worst 1.2."}}, "run_times": {"this_property": ["Our DFT code, r²SCAN single point (12 atoms, 36 k-points): 10 s on 4 vCPUs (Intel Xeon).", "Our DFT code, HSE06 single point with band energies (12 atoms, 32 k-points, bands at 1 k-point): 41 s on 16 vCPUs (Intel Xeon).", "Our DFT code, r²SCAN single point with band energies (12 atoms, 75 k-points, bands at 4 k-points): 18 s on 4 vCPUs (Intel Xeon).", "Our DFT code, r²SCAN DFPT Γ-point phonons, permittivity and Born charges with their ground state (12 atoms, 36 k-points, further k-points of its own for the field's response): 31 s on 16 vCPUs (Intel Xeon).", "pydefect, finite-size charge corrections, 12 runs: 1 to 3 s each on 4 vCPUs, summing to 25 s.", "Its runs, timed or not, include those on the perfect crystal, and the semilocal search for the defect's structures."]}}